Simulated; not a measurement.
{"formula": "Ce2Ni3OsSi4", "space_group": "P-4m2", "property": "Mössbauer parameters", "of": {"nucleus": "189Os"}, "method": {"name": "r²SCAN", "program": "dft", "known_error": "These runs use the DFT code's usual PAW data, as the ground state did."}, "notes": ["The parameters are for atoms at rest. Velocities are for the γ ray of 36.2 keV. The coupling is eQVzz, for the ground level's tabulated quadrupole moment Q of +860 mb (Stone, IAEA, INDC(NDS)-0833, 2021).", "The hyperfine field rests on the calculated magnetic order, leaves out its orbital and dipolar parts, which can be as large, and isn't given as a value. It has hardly been tested at this nucleus, and may be several times off.", "The isomer shift is against a source of ¹⁸⁹Ir, from the density at the nucleus by a straight line that is fitted to the measured shifts of 5 sites. So few sites, none of them in an alloy, make the known error itself unsure, and three of them are complex ions, which we calculated in salts of our own choice. We haven't compared this nucleus's calculated couplings with measured ones.", "Spin–orbit coupling is left out, which can move the gradients at and beside Ce and Os. In our tests it moved some heavy elements' by next to nothing, and Bi's in Bi₂Se₃ by over half.", "The gradients are those of the magnetic state, whose order, uneven filling of the orbitals or slight distortion can give a site a gradient or an asymmetry that the structure's symmetry forbids.", "A range runs over a site's atoms, which the magnetic state makes differ.", "The remaining notes are on the crystal's structure and ground state.", "r²SCAN leaves the 4f electron of trivalent Ce at the Fermi level, which can make an insulator a metal. A partly filled 4f shell has several states in r²SCAN, and a calculation can end in one that is up to 0.1 eV per atom above the lowest.", "r²SCAN can give a metal moments that are too large, or that the real one lacks, and can choose the wrong order."], "structure": {"cell": {"a": 4.02, "c": 9.672}, "sites": [["Ce", "2g", 0, 0.5, 0.257], ["Ni", "1a", 0, 0, 0], ["Ni", "2g", 0, 0.5, 0.6211], ["Os", "1b", 0.5, 0.5, 0], ["Si", "1c", 0.5, 0.5, 0.5], ["Si", "1d", 0, 0, 0.5], ["Si", "2g", 0, 0.5, 0.8667]], "relaxed_in": "r²SCAN", "starting_structure": "a calculated one from the Alexandria database"}, "values": {"sites": {"Os": {"isomer_shift_mm_per_s": {"from": -0.4, "to": -0.38}, "quadrupole_coupling_mm_per_s": {"from": -7.96, "to": -3.59}, "Vzz_1e21_V_per_m2": {"from": -11.2, "to": -5.0}, "asymmetry": 0, "Vzz_axis": "along c", "contact_hyperfine_field_T": null}}}, "ground_state": {"method": "r²SCAN", "program": "dft", "energy_above_hull_meV_per_atom": 0, "magnetic_order": "antiferromagnetic"}, "notes_on_the_results": {"notes": ["At Os the calculation gives a contact hyperfine field of size 0.0 to 2.8 T.", "By Löwdin's projections in the DFT code, Os's d orbitals hold 7.18 electrons, and dxy + dx²−y² − (dxz + dyz)/2 − dz² is −0.08, with z along the axis of Vzz. These counts move charge from anions to cations, so they compare only between sites with like neighbours, and to about 0.03 electron. A positive imbalance makes Vzz more positive, but uneven p orbitals, which aren't counted, often outweigh it."]}, "run_times": {"this_property": ["r²SCAN single point with electric field gradients (40 atoms, 192 k-points, spin-polarised): 3.2 min on 16 vCPUs (Intel Xeon).", "r²SCAN single point with electric field gradients on a coarser k-mesh as a check (40 atoms, 5×5×5 k-mesh, spin-polarised): 2.9 min on 16 vCPUs (Intel Xeon).", "r²SCAN single point (40 atoms, 144 k-points, spin-polarised): 1.9 min on 16 vCPUs (AMD EPYC).", "Together these used 2.1 vCPU-hours."]}}